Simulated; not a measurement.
{"formula": "Ag4Au3Sn", "space_group": "Immm", "property": "optical response and colour of a metal", "method": {"name": "r²SCAN", "program": "dft", "known_error": "In our tests on 21 metals, its reflectance near 633 nm missed the measured one by 4 percentage points in the median, but by 19 to 28 in copper, TiN and AuAl₂, and in an earlier test by 38 in VN."}, "notes": ["The spectrum is that of independent particles, without local fields or spin–orbit coupling. The free electrons' damping isn't calculated, but taken as 0.1 eV. The transitions between bands are smeared by 0.1 eV, and their lifetimes, which would smooth peaks and dips, are left out.", "A reflectance is a flat surface's at normal incidence, and the colour is that of its mirror reflection in daylight. They and ε are means over polarisations. The film is free-standing and has that mean ε, and the sunlight is AM1.5G. The sphere is far smaller than the wavelength, and a value for a range is a mean over photon energy.", "r²SCAN puts the filled d bands of Ag and Au too high, so any transitions from them begin too low, in a true metal by some tenths of an eV.", "The lowest plasmon is taken as the first energy at which ε₁ rises through zero with an ε₂ under 2, or under 5 if that zero is sharp."], "values": {"unscreened_plasma_energy_of_free_electrons_eV": 7.31, "least_unscreened_plasma_energy_over_polarisations_eV": 6.5, "polarisation_of_plasmon_and_onset": "along a", "lowest_plasmon_eV": null, "interband_onset_eV": null, "reflectance_percent": {"450 nm": 58, "550 nm": 77, "633 nm": 83, "650 nm": 84}, "permittivity_at_633_nm": {"ε1": -19, "ε2": 9.1}, "interband_ε2": {"0.5 eV": 56, "0.75 eV": 51, "1 eV": 37, "1.25 eV": 26, "1.5 eV": 19, "2 eV": 7.8, "3 eV": 6.4, "5 eV": 4.2}, "plasmonic_quality_−ε1/ε2_at_633_nm": 2.1, "colour_CIELAB": {"L*": 91, "a*": -2, "b*": 15, "C*": 15}, "sunlight_absorbed_by_an_opaque_piece_percent": 21, "daylight_through_a_10_nm_film_percent": 38, "width_of_hyperbolic_range_eV": 0.0, "absorption_of_a_small_sphere_in_water_um2_per_um3": {"400 to 700 nm": 26, "700 to 1350 nm": 2.2}, "mean_interband_ε2_from_800_to_2500_nm": 37}, "structure": {"cell": {"a": 4.899, "b": 4.901, "c": 12.159}, "sites": [["Ag", "4i", 0, 0, 0.2472], ["Ag", "4j", 0.5, 0, 0.1272], ["Au", "2a", 0, 0, 0], ["Au", "4j", 0.5, 0, 0.3716], ["Sn", "2c", 0.5, 0.5, 0]], "relaxed_in": "r²SCAN", "starting_structure": "a calculated one from the Alexandria database"}, "ground_state": {"method": "r²SCAN", "program": "dft", "energy_above_hull_meV_per_atom": 77, "magnetic_order": "none"}, "notes_on_the_results": {"notes": ["The free electrons' plasma energy is 7.31 eV (8.0 along a, 7.4 along b and 6.5 along c). The plasmon is given for light polarised along a, where the crystal conducts best. That polarisation's ε₁ first rises through zero at 7.58 eV, but with an ε₂ of 2.8 that is too damped to count as a plasmon. With such a loss a zero counts only if its width is under a fifth of its energy, and this one's width is more than that energy. That polarisation has no plasmon up to 22 eV.", "Up to 8 eV, the mean ε₂ of the transitions between bands has a local peak of 7.5 at 3.3 eV. For light polarised along a, the ε₂ of the transitions between bands is already over 1 at 0.3 eV, the lowest energy that is looked at, so no onset is given.", "At 633 nm, depending on the polarisation, it reflects 87% along a, 82% along b and 81% along c, a contrast of 6 points.", "The absorption of a small sphere of it in water has no strong, clear peak between 0.5 and 5 eV, but rises to 90 μm² per μm³ by 5 eV. The sphere's plasmon needs ε₁ near −3.5 and a small ε₂.", "From 7.79 eV to 8 eV, the highest that is looked at, ε₁ is negative for one polarisation and positive for another, and that is the widest of several such stretches. But to count as hyperbolic it has to be larger in size than ε₂ in both, and no such range is 0.05 eV wide. Within that stretch it comes nearest at 7.84 eV, where ε is −0.05 + 2.7i along a, 0.06 + 2.6i along b and −0.03 + 3.3i along c."]}, "run_times": {"this_property": ["r²SCAN single point with independent-particle optics (8 atoms, 392 k-points, 196-point k-mesh for the optics, 120 bands, k·p interpolation between the k-points): 69 s on 4 vCPUs (AMD EPYC)."]}}